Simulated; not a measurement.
{"formula": "Ba3InCmS6", "space_group": "R-3c", "property": "band gap", "method": {"name": "HSE06, without phonons or spin–orbit coupling, but for the values that name the coupling", "program": "dft", "known_error": "We have no test on such magnets, and in our tests on four magnetic dioxides of actinides HSE06 missed the measured gap by 0.3 eV on average."}, "notes": ["HSE06's band edges were sought on its k-mesh, at points where the ground state's bands lie at or near their edges, and where its own levels pointed to a narrower gap. So a place that symmetry doesn't fix is usually taken from those bands, and is only rough.", "That is with the moments along c, and is only an estimate, since a magnet's band edges may be other states in the two methods.", "Coordinates of k are in the reciprocal axes of the conventional cell.", "The remaining notes are on the crystal's structure and ground state.", "Nearly all the compounds of Cm from which the hull is built are copies of like elements' compounds, so a missing competing phase is likelier than usual.", "r²SCAN+rVV10 can choose the wrong magnetic order, or give one to a crystal that really has none."], "caution": "The crystal's structure or ground state is in some doubt; see the notes after the results.", "values": {"band_gap_eV": 3.38, "gap_type": "indirect", "valence_top_at": "near k = (0, 0, 0.82)", "conduction_bottom_at": "Γ", "least_direct_gap_eV": 3.48, "least_direct_gap_at": "Γ", "band_gap_with_spin_orbit_eV": 3.33}, "structure": {"cell": {"a": 12.116, "c": 13.904}, "sites": [["Ba", "18e", 0.3802, 0, 0.25], ["In", "6b", 0, 0, 0], ["Cm", "6a", 0, 0, 0.25], ["S", "36f", 0.0274, 0.1848, 0.3846]], "relaxed_in": "r²SCAN+rVV10", "starting_structure": "a guess, made by putting other elements into another crystal's structure, with its cell estimated from like compounds, by learned potentials and a fit to DFT's volumes"}, "ground_state": {"method": "r²SCAN+rVV10", "program": "dft", "energy_above_hull_meV_per_atom": 0, "band_gap_eV": 2.76, "band_gap_with_spin_orbit_eV": 2.71, "magnetic_order": "antiferromagnetic", "kind_of_order_is_decided_in_this_method": false}, "notes_on_the_results": {"notes": ["The gap with spin–orbit coupling is HSE06's, less the 0.05 eV that the coupling takes from the gap in r²SCAN+rVV10 on this structure.", "The remaining notes are on the crystal's structure and ground state.", "The magnetic order is undecided, since the lowest states are too close to rank with confidence."]}, "run_times": {"this_property": ["HSE06 single point with band energies (22 atoms, 3×3×3 k-mesh, bands at 6 k-points, spin-polarised): 12 min on 16 vCPUs (Intel Xeon)."]}}